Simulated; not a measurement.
{"formula": "Ti4InSiN2", "space_group": "P-6m2", "property": "Bader charges", "method": {"name": "r²SCAN, with Bader's analysis of the density", "program": "our DFT code", "known_error": "In our tests on over 100 crystals, our DFT code's and VASP's mean charges of an element differed by 0.01 e in the median, and by about 0.3 e at most, in perchlorates, where our DFT code's match a calculation with all the electrons."}, "notes": ["Sites are numbered by element in the order of the structure's list, and are given only where an element's atoms differ by 0.05 e or more.", "A Bader charge is not an oxidation state: in a salt it's usually smaller, and in an alloy it also counts how the atoms share the space.", "Our own script averages the atoms' charges, and gives any maximum of the density on a bond between two like atoms of a non-metal or metalloid to those atoms.", "Electrons between the atoms, as in an electride, count as an atom's unless the density has a maximum there."], "values": {"mean_charges_e": {"Ti": 1.45, "In": -0.85, "Si": -1.15, "N": -1.91}, "charges_of_unlike_sites_e": {"Ti1": 1.49, "Ti2": 1.41}, "mean_basin_volumes_Å3": {"Ti": 9.8, "In": 24.1, "Si": 20.2, "N": 11.5}}, "structure": {"cell": {"a": 3.036, "c": 13.333}, "sites": [["Ti", "2g", 0, 0, 0.3511], ["Ti", "2h", "1/3", "2/3", 0.1801], ["In", "1a", 0, 0, 0], ["Si", "1d", "1/3", "2/3", 0.5], ["N", "2i", "2/3", "1/3", 0.2629]], "relaxed_in": "r²SCAN", "starting_structure": "a calculated one from the Open Quantum Materials Database"}, "ground_state": {"method": "r²SCAN", "program": "our DFT code", "energy_above_hull_meV_per_atom": 57, "magnetic_order": "none"}, "run_times": {"this_property": ["Our DFT code, r²SCAN single point with Bader charges (8 atoms, 1,024 k-points): 22 s on 4 vCPUs (AMD EPYC)."]}}